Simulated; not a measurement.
{"formula": "Ag2MgSnS4", "space_group": "P-42m", "property": "point defect", "of": {"defect": "Ag vacancy"}, "method": {"name": "DD-RSH-CAM supercell at one k-point, with the atoms held where r²SCAN left them after a search in PBEsol, and corrected for its size", "program": "VASP 6.6.1, with our DFT code for the band gap and the permittivities, and pydefect 0.10.1 for the correction"}, "notes": ["Charges from +1 to −1 were calculated, in a supercell of 48 atoms whose images lie 10.0 Å apart. There, at one mean-value k-point, away from Γ, VASP relaxed eight defect structures with PBEsol, and then, with r²SCAN, the best at each charge that the defect held. A relaxation stops, often at its first step in the second functional, once it is predicted to gain under 4 meV more in the first or 8 meV in the second, and that gain is counted. One that runs out of steps may have up to 50 meV left. The size correction (after Kumagai and Oba) uses a static permittivity of 8.3 to 8.6 by axis.", "Only the nearest neighbours are listed, so longer bonds may be left out.", "The remaining notes are on the crystal's structure and ground state.", "r²SCAN puts Cu's and Ag's filled d levels too high, so such a compound's gap is typically 0.6 to 1.1 eV too narrow, and can close."], "caution": "Some of these results are doubtful; see the notes after them.", "values": {"host_band_gap_eV": 2.15, "stable_charges": null, "transition_levels": [{"charges": "+1/-1", "above_valence_band_eV": null, "below_conduction_band_eV": null}]}, "structure": {"cell": {"a": 5.65, "c": 5.98}, "sites": [["Ag", "2e", 0.5, 0, 0], ["Mg", "1b", 0.5, 0.5, 0.5], ["Sn", "1c", 0, 0, 0.5], ["S", "4n", 0.2471, 0.2471, 0.2653]], "relaxed_in": "r²SCAN", "starting_structure": "a calculated one, made by putting other elements into a structure from the Materials Project or the Crystallography Open Database and relaxing it with the learned potential PET-OMat"}, "ground_state": {"method": "r²SCAN", "program": "our DFT code", "energy_above_hull_meV_per_atom": 22, "magnetic_order": "none"}, "notes_on_the_results": {"notes": ["VASP then ran DD-RSH-CAM on three of the defect's structures and on the perfect cell, with the atoms held. Those are the states that were stable in r²SCAN or might become so, and the hybrid hasn't tested any other charge. The valence-band top is the perfect cell's highest level, moved by r²SCAN's step from its k-point to the true top, and the gap of 2.2 eV is DD-RSH-CAM's by our DFT code. These values leave out spin–orbit coupling, which narrows the ground state's gap by 0.02 eV. DD-RSH-CAM's share of exact exchange falls from 100% at short range to 17% at long range, which is the inverse of the crystal's electronic permittivity, and is half way between at 0.4 Å.", "As the Fermi level rises through the gap, the defect's charge seems to go from +1 to −1. (+1/−1) isn't settled: at a charge of 0, the search for a trapped hole found only one that has at most a quarter of its orbital on any one atom, and whose depth this method can't give. Whatever that state's energy, the charges +1 and −1 cross 0.49 eV above the valence-band top and 1.66 eV below the conduction-band bottom, so the acceptor level is at least that deep. The charge of +1 may not be stable at all, since the state at a charge of 0 may lie lower.", "Counting from the valence-band top, the study from r²SCAN's energies, in HSE06's gap of 1.6 eV, has (0/−1) not settled.", "At a charge of −1, its 4 nearest S (at first 2.55 Å away) move about 0.15 Å inwards. At a charge of +1, one S atom nearby moves 1.0 Å, and then has 1 S at 2.09 Å, while one other S atom moves 1.0 Å.", "In DD-RSH-CAM some of the charge is in a band at a charge of 0, so that state is left out.", "These further numbers aren't settled. A state at a charge of 0 isn't counted, since some of the charge is in a band. If it is counted, then by DD-RSH-CAM's own states, at +1, 0 and −1, the metastable (0/−1) lies 0.29 eV above the valence-band top. The energy of a hole in a wide orbital depends on the cell. At its one k-point, the perfect crystal's highest filled level lies 0.22 eV below the valence-band top, and the hole gains up to 0.29 eV by exchange with itself.", "The remaining notes are on the crystal's structure and ground state.", "Another structure of this formula, one from Alexandria in space group I-4, lies 17 meV per atom below the crystal."], "on_the_method": {"known_error": "This sort of defect wasn't checked systematically, but donors' levels deeper than 0.1 eV were 0.4 eV from measured ones on average, and anion vacancies' 0.2 eV."}}, "run_times": {"this_property": ["Our DFT code, r²SCAN DFPT permittivity and Born charges with their ground state (8 atoms, 128 k-points, further k-points of its own for the field's response): 18 s on 16 vCPUs (AMD EPYC).", "Our DFT code, RPA@r²SCAN dielectric matrix at one q-point with its ground state (8 atoms, 2 k-points, 796 empty bands, 150 eV screening cutoff): 15 s on 16 vCPUs (Intel Xeon).", "Our DFT code, DD-RSH-CAM single point (8 atoms, 5×5×5 k-mesh): 29 s on 16 vCPUs (AMD EPYC).", "Our DFT code, DD-RSH-CAM's screened stand-in single point with band energies (8 atoms, 5×5×5 k-mesh, bands at 3 k-points): 1.8 min on 16 vCPUs (Intel Xeon).", "Our DFT code, r²SCAN single point (8 atoms, 48 k-points): 9 s on 4 vCPUs (Intel Xeon).", "Our DFT code, HSE06 single point with band energies (8 atoms, 5×5×5 k-mesh, bands at 3 k-points): 49 s on 16 vCPUs (AMD EPYC).", "Our DFT code, r²SCAN single point with band energies (8 atoms, 5×5×5 k-mesh, bands at 4 k-points): 13 s on 4 vCPUs (Intel Xeon).", "Our DFT code, r²SCAN DFPT Γ-point phonons, permittivity and Born charges with their ground state (8 atoms, 128 k-points, further k-points of its own for the field's response): 35 s on 16 vCPUs (AMD EPYC).", "pydefect, finite-size charge corrections, 13 runs: 2 to 4 s each on 4 vCPUs, summing to 34 s.", "Its runs, timed or not, include those on the perfect crystal, and the semilocal search for the defect's structures."]}}